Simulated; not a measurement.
{"formula": "Ba6IrP", "space_group": "P-31m", "property": "Mössbauer parameters", "of": {"nucleus": "193Ir"}, "method": {"name": "r²SCAN+rVV10", "program": "dft", "known_error": "In our tests its isomer shifts missed 7 measured ones by 0.12 mm/s on average, of a range of 2.5, but none was in an alloy."}, "notes": ["The parameters are for atoms at rest. They are calculated with harder PAW data than usual. Velocities are for the γ ray of 73 keV.", "The hyperfine field rests on the calculated magnetic order, leaves out its orbital and dipolar parts, which can be as large, and isn't given as a value. It has hardly been tested at this nucleus, and may be several times off.", "The isomer shift is against Ir metal, from the density at the nucleus by a straight line that is fitted to the measured shifts of 7 sites. So few sites make the known error itself unsure, and five of them are complex ions, which we calculated in salts of our own choice. We have compared this nucleus's splitting with measurement in only one oxide, where they agreed.", "Spin–orbit coupling is left out, which can move the gradients at and beside Ir. In our tests it moved some heavy elements' by next to nothing, and Bi's in Bi₂Se₃ by over half.", "The remaining notes are on the crystal's structure and ground state.", "r²SCAN+rVV10 can give a metal moments that are too large, or that the real one lacks, and can choose the wrong order."], "caution": "Some of these results are doubtful; see the notes after them.", "values": {"sites": {"Ir": {"isomer_shift_mm_per_s": 3.15, "quadrupole_splitting_mm_per_s": null, "contact_hyperfine_field_T": null}}}, "structure": {"cell": {"a": 7.861, "c": 7.878}, "sites": [["Ba", "6k", 0.3016, 0, 0.2402], ["Ir", "1a", 0, 0, 0], ["P", "1b", 0, 0, 0.5]], "relaxed_in": "r²SCAN+rVV10", "starting_structure": "a calculated one from the Alexandria database"}, "ground_state": {"method": "r²SCAN+rVV10", "program": "dft", "energy_above_hull_meV_per_atom": 107, "magnetic_order": "ferromagnetic", "kind_of_order_is_decided_in_this_method": false}, "notes_on_the_results": {"notes": ["At Ir the quadrupole splitting comes out as 1.26 mm/s in size. That isn't given as a value, since a coarser mesh of k-points changes it by 0.38 mm/s.", "At Ir the calculation gives a contact hyperfine field of +30.2 T, counted as positive along the crystal's net spin moment.", "The remaining notes are on the crystal's structure and ground state.", "The magnetic order is undecided, since no order with opposed spins was tried."]}, "run_times": {"this_property": ["r²SCAN+rVV10 single point with electric field gradients, 2 runs (8 atoms, spin-polarised, 800 eV cutoff): 6.0 min (1,200 k-points) and 7.7 min (8×8×8 k-mesh) on 16 vCPUs."]}}